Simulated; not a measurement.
{"formula": "K2AuAs", "space_group": "Cmcm", "property": "orbital make-up of the electronic states", "method": {"name": "r²SCAN+rVV10, with Löwdin's projections of the states", "program": "our DFT code", "known_error": "In our tests on 61 crystals, our DFT code and VASP agreed within 0.05 eV on a centre and 1 point on a share nine times in ten, but another choice of orbitals often changes a share by 10 to 60% of itself, and typically moves a centre by 0.1 eV, or by 0.3 for an early metal's d and 0.7 for a metal's p."}, "notes": ["Our DFT code projects the states on free atoms' orbitals, made orthogonal by Löwdin's method, and our own script averages over energy, so counts and shares are approximate.", "A shell's centre is the mean energy of the middle 80% of its filled states, over all its element's atoms, and its marks are the means around their 10% and 90% points. Its count includes its share of the bonds, so a formally empty shell has one too.", "Energies are from the valence-band top, and states are counted down to −12 eV, or −17 for K 3p, As 4s and As 4p. A shell may have gaps between its marks, so its centre is a mean and needn't be a level. Weight in a distant band can pull a mark far out, and the centre too.", "The shares of the highest filled and the lowest empty state are means over any states that are degenerate with them. Those within 0.3 eV can differ, since a flatter band nearby can outweigh that state.", "These states are calculated without spin–orbit coupling, which would split Au 5d.", "The remaining notes are on the crystal's structure and ground state.", "The gap in r²SCAN+rVV10 is typically 20 to 30% too narrow, by our tests.", "With spin–orbit coupling a gap in r²SCAN+rVV10 is usually too narrow, so it needn't be nearer the real one than the gap without."], "caution": "Some of these results are doubtful; see the notes after them.", "structure": {"cell": {"a": 9.845, "b": 7.572, "c": 6.14}, "sites": [["K", "8g", 0.172, 0.3485, 0.25], ["Au", "4a", 0, 0, 0], ["As", "4c", 0, 0.7389, 0.25]], "relaxed_in": "r²SCAN+rVV10", "starting_structure": "a calculated one, made by putting other elements into a structure from the Materials Project or the Crystallography Open Database and relaxing it with the learned potential PET-OMat"}, "values": {"filled_shells": {"K 3p": {"electrons_per_atom": 6.0, "centre_eV": -14.71, "lower_mark_eV": -14.9, "upper_mark_eV": -14.5}, "Au 5d": {"electrons_per_atom": 9.7, "centre_eV": -3.82, "lower_mark_eV": -4.8, "upper_mark_eV": -2.7}, "As 4s": {"electrons_per_atom": 1.7, "centre_eV": -9.98, "lower_mark_eV": -10.7, "upper_mark_eV": -6.0}, "As 4p": {"electrons_per_atom": 4.4, "centre_eV": -1.6, "lower_mark_eV": -4.6, "upper_mark_eV": -0.3}}, "shares_within_0.3_eV_of_the_valence_band_top_percent": {"As 4p": 75, "Au 5d": 13, "the rest": 12}, "shares_within_0.3_eV_of_the_conduction_band_bottom_percent": {"As 4p": 7, "Au 5d": 1, "the rest": 92}, "shares_of_the_highest_filled_state_percent": {"As 4p": 80, "Au 5d": 12, "the rest": 8}, "shares_of_the_lowest_empty_state_percent": {"As 4p": 3, "the rest": 97}}, "ground_state": {"method": "r²SCAN+rVV10", "program": "our DFT code", "energy_above_hull_meV_per_atom": 0, "magnetic_order": "none"}, "notes_on_the_results": {"notes": ["The highest energy at which K 3p holds most of the states is −14.47 eV, and the next band begins 3.60 eV above that.", "The rest of the states lies in shells that aren't named, such as most elements' outer s, or in no orbital, as between the atoms. At the conduction-band bottom it is so large that the named shells are a poor description. Most metals' empty p shells aren't projected on, so their neighbours' counts and shares take in part of that weight."]}, "run_times": {"this_property": ["Our DFT code, r²SCAN+rVV10 single point with density of states (8 atoms, 4×4×4 k-mesh, 9×9×9 k-mesh for the density of states): 19 s on 16 vCPUs (Intel Xeon)."]}}